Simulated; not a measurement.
{"series": "On α-AlF₃(11-20), a compound of Si hands one Cl to one Al atom, and leaves with one of the surface's halogen atoms", "what_changes": "the ligands that stay", "about": "These values are gathered from the members' own records, and the series may have further members that aren't given here. A pair of members is compared in the methods that have both. The methods disagree on it if two put it in opposite orders, each by more than any stated margin, and it's otherwise too close to tell if one is within that margin. Signs are counted likewise. A percentage is null where the mean size is within the margin. Agreement between methods doesn't show that they're right.", "quantities": [{"quantity": "the barrier from the lowest earlier minimum on the surface to the saddle, in eV", "methods_and_checks": ["A model of a step in thermal atomic layer etching. Materials and reagents are varied systematically, so this pair needn't be a known or workable etch. A star marks what is bound to the surface. Each gas is the one written molecule, though some would condense or form dimers, as those of Al and Ga do strongly. Plane-wave PAW DFT on slabs in the DFT code, with no zero-point terms. A learned potential proposed the structures, r²SCAN+rVV10 converged them, and any other method is a single point on those. This sort missed our check against the temperatures at which chlorosilanes begin to exchange Cl for F on fluoride powders, which tests only an order. Over 14 cases, the path's highest point over the free reagent in r²SCAN+rVV10 put 16 of 22 like pairs (73%) in the measured order, where the mark was 75% and chance gives 50%. No other reagent or sort of surface was tested. Si(CH₃)₄, which doesn't react, lay above SiCl₄ on 5 of the 5 fluorides that have both values, where the mark was 5 of 6. No single step's measured barrier was found. RPBE has no dispersion term, so can put a state that dispersion binds, as it does a large adsorbed molecule, far too high. The methods' agreement is therefore also counted without it. A search with twice the effort and another seed led DFT to a highest saddle or a product over 0.1 eV lower in 8 of 28 repeated cases (by up to 1.19 eV), and to another sort of outcome in 3. On bare oxides alone, it found a lower one in 4 of 7. "], "members": [{"member": "SiCl₂(CH₃)₂", "note": "F* + SiCl₂(CH₃)₂ → Cl* + SiFCl(CH₃)₂. Si goes to a terminal F of the same Al atom. In r²SCAN+rVV10 this path's own products lie 0.5 eV above the saddle.", "r²SCAN+rVV10": 0.53, "HSE06-D3(BJ)": 0.54, "rev-vdW-DF2": 0.53, "RPBE": 0.66, "ωB97M-V": 0.54}, {"member": "SiCl₄", "note": "F* + SiCl₄ → Cl* + SiFCl₃. Si goes to a terminal F of the same Al atom. In r²SCAN+rVV10 this path's own products lie 0.2 eV above the saddle.", "r²SCAN+rVV10": 0.31, "HSE06-D3(BJ)": 0.35, "rev-vdW-DF2": 0.39, "RPBE": 0.68, "ωB97M-V": 0.33}, {"member": "SiHCl(CH₃)₂", "note": "F* + SiHCl(CH₃)₂ → Cl* + SiHF(CH₃)₂. Si goes to a terminal F of the same Al atom. In r²SCAN+rVV10 this path's own products lie 0.4 eV above the saddle.", "r²SCAN+rVV10": 0.55, "HSE06-D3(BJ)": 0.56, "rev-vdW-DF2": 0.54, "RPBE": 0.65, "ωB97M-V": 0.54}], "agreement": {"margin": 0.03, "all methods but RPBE": {"on_each_member's_sign": {"agree": 3, "disagree": 0}, "on_each_pair's_order": {"agree": 2, "disagree": 0, "too_close_to_tell": 1}}, "all methods": {"on_each_member's_sign": {"agree": 3, "disagree": 0}, "on_each_pair's_order": {"agree": 0, "disagree": 0, "too_close_to_tell": 3}}, "HSE06-D3(BJ) against r²SCAN+rVV10": {"on_each_member's_sign": {"agree": 3, "disagree": 0}, "on_each_pair's_order": {"agree": 2, "disagree": 0, "too_close_to_tell": 1}, "mean_difference": 0.02, "mean_absolute_difference_as_percent_of_the_mean_size": 4.3, "mean_absolute_difference_in_changes_between_members_as_percent_of_their_mean_size": 12.5}, "rev-vdW-DF2 against r²SCAN+rVV10": {"on_each_member's_sign": {"agree": 3, "disagree": 0}, "on_each_pair's_order": {"agree": 2, "disagree": 0, "too_close_to_tell": 1}, "mean_difference": 0.0233, "mean_absolute_difference_as_percent_of_the_mean_size": 6.5, "mean_absolute_difference_in_changes_between_members_as_percent_of_their_mean_size": 37.5}, "ωB97M-V against r²SCAN+rVV10": {"on_each_member's_sign": {"agree": 3, "disagree": 0}, "on_each_pair's_order": {"agree": 2, "disagree": 0, "too_close_to_tell": 1}, "mean_difference": 0.00667, "mean_absolute_difference_as_percent_of_the_mean_size": 2.9, "mean_absolute_difference_in_changes_between_members_as_percent_of_their_mean_size": 12.5}, "RPBE against r²SCAN+rVV10": {"on_each_member's_sign": {"agree": 3, "disagree": 0}, "on_each_pair's_order": {"agree": 0, "disagree": 0, "too_close_to_tell": 3}, "mean_difference": 0.2, "mean_absolute_difference_as_percent_of_the_mean_size": 43.2, "mean_absolute_difference_in_changes_between_members_as_percent_of_their_mean_size": 112.5}}}, {"quantity": "the largest rise on the whole way from the reactants to the products, any desorption included, in eV", "methods_and_checks": ["A model of a step in thermal atomic layer etching. Materials and reagents are varied systematically, so this pair needn't be a known or workable etch. A star marks what is bound to the surface. Each gas is the one written molecule, though some would condense or form dimers, as those of Al and Ga do strongly. Plane-wave PAW DFT on slabs in the DFT code, with no zero-point terms. A learned potential proposed the structures, r²SCAN+rVV10 converged them, and any other method is a single point on those. This sort missed our check against the temperatures at which chlorosilanes begin to exchange Cl for F on fluoride powders, which tests only an order. Over 14 cases, the path's highest point over the free reagent in r²SCAN+rVV10 put 16 of 22 like pairs (73%) in the measured order, where the mark was 75% and chance gives 50%. No other reagent or sort of surface was tested. Si(CH₃)₄, which doesn't react, lay above SiCl₄ on 5 of the 5 fluorides that have both values, where the mark was 5 of 6. No single step's measured barrier was found. RPBE has no dispersion term, so can put a state that dispersion binds, as it does a large adsorbed molecule, far too high. The methods' agreement is therefore also counted without it. A search with twice the effort and another seed led DFT to a highest saddle or a product over 0.1 eV lower in 8 of 28 repeated cases (by up to 1.19 eV), and to another sort of outcome in 3. On bare oxides alone, it found a lower one in 4 of 7. "], "members": [{"member": "SiCl₂(CH₃)₂", "note": "F* + SiCl₂(CH₃)₂ → Cl* + SiFCl(CH₃)₂. Si goes to a terminal F of the same Al atom. In r²SCAN+rVV10 this path's own products lie 0.5 eV above the saddle. In r²SCAN+rVV10 it is the leaving molecule's desorption (with any later settling of the surface), after the exchange, from the most strongly bound state that a separate search found, into which no path was calculated. Along the path alone it's 0.98 eV.", "r²SCAN+rVV10": 1.35, "HSE06-D3(BJ)": 1.27, "rev-vdW-DF2": 1.14, "RPBE": 0.71, "ωB97M-V": 1.33}, {"member": "SiCl₄", "note": "F* + SiCl₄ → Cl* + SiFCl₃. Si goes to a terminal F of the same Al atom. In r²SCAN+rVV10 this path's own products lie 0.2 eV above the saddle. In r²SCAN+rVV10 it is the leaving molecule's desorption (with any later settling of the surface), after the exchange, from the most strongly bound state that a separate search found, into which no path was calculated. Along the path alone it's 0.60 eV.", "r²SCAN+rVV10": 0.97, "HSE06-D3(BJ)": 0.89, "rev-vdW-DF2": 0.75, "RPBE": 1.07, "ωB97M-V": 0.94}, {"member": "SiHCl(CH₃)₂", "note": "F* + SiHCl(CH₃)₂ → Cl* + SiHF(CH₃)₂. Si goes to a terminal F of the same Al atom. In r²SCAN+rVV10 this path's own products lie 0.4 eV above the saddle. In r²SCAN+rVV10 it is the leaving molecule's desorption (with any later settling of the surface), after the exchange, from the most strongly bound state that a separate search found, into which no path was calculated. Along the path alone it's 1.02 eV.", "r²SCAN+rVV10": 1.45, "HSE06-D3(BJ)": 1.36, "rev-vdW-DF2": 1.24, "RPBE": 0.65, "ωB97M-V": 1.42}], "agreement": {"margin": 0.03, "all methods but RPBE": {"on_each_member's_sign": {"agree": 3, "disagree": 0}, "on_each_pair's_order": {"agree": 3, "disagree": 0}}, "all methods": {"on_each_member's_sign": {"agree": 3, "disagree": 0}, "on_each_pair's_order": {"agree": 0, "disagree": 3}}, "HSE06-D3(BJ) against r²SCAN+rVV10": {"on_each_member's_sign": {"agree": 3, "disagree": 0}, "on_each_pair's_order": {"agree": 3, "disagree": 0}, "mean_difference": -0.0833, "mean_absolute_difference_as_percent_of_the_mean_size": 6.6, "mean_absolute_difference_in_changes_between_members_as_percent_of_their_mean_size": 2.1}, "rev-vdW-DF2 against r²SCAN+rVV10": {"on_each_member's_sign": {"agree": 3, "disagree": 0}, "on_each_pair's_order": {"agree": 3, "disagree": 0}, "mean_difference": -0.213, "mean_absolute_difference_as_percent_of_the_mean_size": 17.0, "mean_absolute_difference_in_changes_between_members_as_percent_of_their_mean_size": 2.1}, "ωB97M-V against r²SCAN+rVV10": {"on_each_member's_sign": {"agree": 3, "disagree": 0}, "on_each_pair's_order": {"agree": 3, "disagree": 0}, "mean_difference": -0.0267, "mean_absolute_difference_as_percent_of_the_mean_size": 2.1, "mean_absolute_difference_in_changes_between_members_as_percent_of_their_mean_size": 2.1}, "RPBE against r²SCAN+rVV10": {"on_each_member's_sign": {"agree": 3, "disagree": 0}, "on_each_pair's_order": {"agree": 0, "disagree": 3}, "mean_difference": -0.447, "mean_absolute_difference_as_percent_of_the_mean_size": 40.8, "mean_absolute_difference_in_changes_between_members_as_percent_of_their_mean_size": 187.5}}}, {"quantity": "the saddle's energy from the gas, in eV", "methods_and_checks": ["A model of a step in thermal atomic layer etching. Materials and reagents are varied systematically, so this pair needn't be a known or workable etch. A star marks what is bound to the surface. Each gas is the one written molecule, though some would condense or form dimers, as those of Al and Ga do strongly. Plane-wave PAW DFT on slabs in the DFT code, with no zero-point terms. A learned potential proposed the structures, r²SCAN+rVV10 converged them, and any other method is a single point on those. This sort missed our check against the temperatures at which chlorosilanes begin to exchange Cl for F on fluoride powders, which tests only an order. Over 14 cases, the path's highest point over the free reagent in r²SCAN+rVV10 put 16 of 22 like pairs (73%) in the measured order, where the mark was 75% and chance gives 50%. No other reagent or sort of surface was tested. Si(CH₃)₄, which doesn't react, lay above SiCl₄ on 5 of the 5 fluorides that have both values, where the mark was 5 of 6. No single step's measured barrier was found. RPBE has no dispersion term, so can put a state that dispersion binds, as it does a large adsorbed molecule, far too high. The methods' agreement is therefore also counted without it. A search with twice the effort and another seed led DFT to a highest saddle or a product over 0.1 eV lower in 8 of 28 repeated cases (by up to 1.19 eV), and to another sort of outcome in 3. On bare oxides alone, it found a lower one in 4 of 7. "], "members": [{"member": "SiCl₂(CH₃)₂", "note": "F* + SiCl₂(CH₃)₂ → Cl* + SiFCl(CH₃)₂. Si goes to a terminal F of the same Al atom. In r²SCAN+rVV10 this path's own products lie 0.5 eV above the saddle.", "r²SCAN+rVV10": -0.65, "HSE06-D3(BJ)": -0.55, "rev-vdW-DF2": -0.41, "RPBE": 0.71, "ωB97M-V": -0.61}, {"member": "SiCl₄", "note": "F* + SiCl₄ → Cl* + SiFCl₃. Si goes to a terminal F of the same Al atom. In r²SCAN+rVV10 this path's own products lie 0.2 eV above the saddle.", "r²SCAN+rVV10": -0.48, "HSE06-D3(BJ)": -0.34, "rev-vdW-DF2": -0.18, "RPBE": 1.07, "ωB97M-V": -0.43}, {"member": "SiHCl(CH₃)₂", "note": "F* + SiHCl(CH₃)₂ → Cl* + SiHF(CH₃)₂. Si goes to a terminal F of the same Al atom. In r²SCAN+rVV10 this path's own products lie 0.4 eV above the saddle.", "r²SCAN+rVV10": -0.51, "HSE06-D3(BJ)": -0.45, "rev-vdW-DF2": -0.35, "RPBE": 0.5, "ωB97M-V": -0.49}], "agreement": {"margin": 0.03, "all methods but RPBE": {"on_each_member's_sign": {"agree": 3, "disagree": 0}, "on_each_pair's_order": {"agree": 2, "disagree": 0, "too_close_to_tell": 1}}, "all methods": {"on_each_member's_sign": {"agree": 0, "disagree": 3}, "on_each_pair's_order": {"agree": 1, "disagree": 1, "too_close_to_tell": 1}}, "HSE06-D3(BJ) against r²SCAN+rVV10": {"on_each_member's_sign": {"agree": 3, "disagree": 0}, "on_each_pair's_order": {"agree": 2, "disagree": 0, "too_close_to_tell": 1}, "mean_difference": 0.1, "mean_absolute_difference_as_percent_of_the_mean_size": 18.3, "mean_absolute_difference_in_changes_between_members_as_percent_of_their_mean_size": 47.1}, "rev-vdW-DF2 against r²SCAN+rVV10": {"on_each_member's_sign": {"agree": 3, "disagree": 0}, "on_each_pair's_order": {"agree": 2, "disagree": 0, "too_close_to_tell": 1}, "mean_difference": 0.233, "mean_absolute_difference_as_percent_of_the_mean_size": 42.7, "mean_absolute_difference_in_changes_between_members_as_percent_of_their_mean_size": 82.4}, "ωB97M-V against r²SCAN+rVV10": {"on_each_member's_sign": {"agree": 3, "disagree": 0}, "on_each_pair's_order": {"agree": 2, "disagree": 0, "too_close_to_tell": 1}, "mean_difference": 0.0367, "mean_absolute_difference_as_percent_of_the_mean_size": 6.7, "mean_absolute_difference_in_changes_between_members_as_percent_of_their_mean_size": 17.6}, "RPBE against r²SCAN+rVV10": {"on_each_member's_sign": {"agree": 0, "disagree": 3}, "on_each_pair's_order": {"agree": 1, "disagree": 1, "too_close_to_tell": 1}, "mean_difference": 1.31, "mean_absolute_difference_as_percent_of_the_mean_size": 239.0, "mean_absolute_difference_in_changes_between_members_as_percent_of_their_mean_size": 317.6}}}, {"quantity": "the adsorption energy, in eV", "methods_and_checks": ["A model of a step in thermal atomic layer etching. Materials and reagents are varied systematically, so this pair needn't be a known or workable etch. A star marks what is bound to the surface. Each gas is the one written molecule, though some would condense or form dimers, as those of Al and Ga do strongly. Plane-wave PAW DFT on slabs in the DFT code, with no zero-point terms. A learned potential proposed the structures, r²SCAN+rVV10 converged them, and any other method is a single point on those. This sort missed our check against the temperatures at which chlorosilanes begin to exchange Cl for F on fluoride powders, which tests only an order. Over 14 cases, the path's highest point over the free reagent in r²SCAN+rVV10 put 16 of 22 like pairs (73%) in the measured order, where the mark was 75% and chance gives 50%. No other reagent or sort of surface was tested. Si(CH₃)₄, which doesn't react, lay above SiCl₄ on 5 of the 5 fluorides that have both values, where the mark was 5 of 6. No single step's measured barrier was found. RPBE has no dispersion term, so can put a state that dispersion binds, as it does a large adsorbed molecule, far too high. The methods' agreement is therefore also counted without it. A search with twice the effort and another seed led DFT to a highest saddle or a product over 0.1 eV lower in 8 of 28 repeated cases (by up to 1.19 eV), and to another sort of outcome in 3. On bare oxides alone, it found a lower one in 4 of 7. "], "members": [{"member": "SiCl₂(CH₃)₂", "note": "F* + SiCl₂(CH₃)₂ → Cl* + SiFCl(CH₃)₂.", "r²SCAN+rVV10": -1.18, "HSE06-D3(BJ)": -1.09, "rev-vdW-DF2": -0.94, "RPBE": 0.06, "ωB97M-V": -1.15}, {"member": "SiCl₄", "note": "F* + SiCl₄ → Cl* + SiFCl₃.", "r²SCAN+rVV10": -0.78, "HSE06-D3(BJ)": -0.69, "rev-vdW-DF2": -0.56, "RPBE": 0.39, "ωB97M-V": -0.76}, {"member": "SiHCl(CH₃)₂", "note": "F* + SiHCl(CH₃)₂ → Cl* + SiHF(CH₃)₂.", "r²SCAN+rVV10": -1.05, "HSE06-D3(BJ)": -1.02, "rev-vdW-DF2": -0.89, "RPBE": -0.14, "ωB97M-V": -1.03}], "agreement": {"margin": 0.03, "all methods but RPBE": {"on_each_member's_sign": {"agree": 3, "disagree": 0}, "on_each_pair's_order": {"agree": 3, "disagree": 0}}, "all methods": {"on_each_member's_sign": {"agree": 1, "disagree": 2}, "on_each_pair's_order": {"agree": 2, "disagree": 1}}, "HSE06-D3(BJ) against r²SCAN+rVV10": {"on_each_member's_sign": {"agree": 3, "disagree": 0}, "on_each_pair's_order": {"agree": 3, "disagree": 0}, "mean_difference": 0.07, "mean_absolute_difference_as_percent_of_the_mean_size": 7.0, "mean_absolute_difference_in_changes_between_members_as_percent_of_their_mean_size": 15.0}, "rev-vdW-DF2 against r²SCAN+rVV10": {"on_each_member's_sign": {"agree": 3, "disagree": 0}, "on_each_pair's_order": {"agree": 3, "disagree": 0}, "mean_difference": 0.207, "mean_absolute_difference_as_percent_of_the_mean_size": 20.6, "mean_absolute_difference_in_changes_between_members_as_percent_of_their_mean_size": 20.0}, "ωB97M-V against r²SCAN+rVV10": {"on_each_member's_sign": {"agree": 3, "disagree": 0}, "on_each_pair's_order": {"agree": 3, "disagree": 0}, "mean_difference": 0.0233, "mean_absolute_difference_as_percent_of_the_mean_size": 2.3, "mean_absolute_difference_in_changes_between_members_as_percent_of_their_mean_size": 2.5}, "RPBE against r²SCAN+rVV10": {"on_each_member's_sign": {"agree": 1, "disagree": 2}, "on_each_pair's_order": {"agree": 2, "disagree": 1}, "mean_difference": 1.11, "mean_absolute_difference_as_percent_of_the_mean_size": 110.3, "mean_absolute_difference_in_changes_between_members_as_percent_of_their_mean_size": 82.5}}}, {"quantity": "the reaction energy, in eV", "methods_and_checks": ["A model of a step in thermal atomic layer etching. Materials and reagents are varied systematically, so this pair needn't be a known or workable etch. A star marks what is bound to the surface. Each gas is the one written molecule, though some would condense or form dimers, as those of Al and Ga do strongly. Plane-wave PAW DFT on slabs in the DFT code, with no zero-point terms. A learned potential proposed the structures, r²SCAN+rVV10 converged them, and any other method is a single point on those. This sort missed our check against the temperatures at which chlorosilanes begin to exchange Cl for F on fluoride powders, which tests only an order. Over 14 cases, the path's highest point over the free reagent in r²SCAN+rVV10 put 16 of 22 like pairs (73%) in the measured order, where the mark was 75% and chance gives 50%. No other reagent or sort of surface was tested. Si(CH₃)₄, which doesn't react, lay above SiCl₄ on 5 of the 5 fluorides that have both values, where the mark was 5 of 6. No single step's measured barrier was found. RPBE has no dispersion term, so can put a state that dispersion binds, as it does a large adsorbed molecule, far too high. The methods' agreement is therefore also counted without it. A search with twice the effort and another seed led DFT to a highest saddle or a product over 0.1 eV lower in 8 of 28 repeated cases (by up to 1.19 eV), and to another sort of outcome in 3. On bare oxides alone, it found a lower one in 4 of 7. "], "members": [{"member": "SiCl₂(CH₃)₂", "note": "F* + SiCl₂(CH₃)₂ → Cl* + SiFCl(CH₃)₂.", "r²SCAN+rVV10": -0.2, "HSE06-D3(BJ)": -0.19, "rev-vdW-DF2": -0.15, "RPBE": -0.03, "ωB97M-V": -0.21}, {"member": "SiCl₄", "note": "F* + SiCl₄ → Cl* + SiFCl₃.", "r²SCAN+rVV10": -0.27, "HSE06-D3(BJ)": -0.25, "rev-vdW-DF2": -0.2, "RPBE": -0.09, "ωB97M-V": -0.28}, {"member": "SiHCl(CH₃)₂", "note": "F* + SiHCl(CH₃)₂ → Cl* + SiHF(CH₃)₂.", "r²SCAN+rVV10": -0.12, "HSE06-D3(BJ)": -0.12, "rev-vdW-DF2": -0.08, "RPBE": 0.04, "ωB97M-V": -0.14}], "agreement": {"margin": 0.03, "all methods but RPBE": {"on_each_member's_sign": {"agree": 3, "disagree": 0}, "on_each_pair's_order": {"agree": 3, "disagree": 0}}, "all methods": {"on_each_member's_sign": {"agree": 1, "disagree": 1, "too_close_to_tell": 1}, "on_each_pair's_order": {"agree": 3, "disagree": 0}}, "HSE06-D3(BJ) against r²SCAN+rVV10": {"on_each_member's_sign": {"agree": 3, "disagree": 0}, "on_each_pair's_order": {"agree": 3, "disagree": 0}, "mean_difference": 0.01, "mean_absolute_difference_as_percent_of_the_mean_size": 5.1, "mean_absolute_difference_in_changes_between_members_as_percent_of_their_mean_size": 13.3}, "rev-vdW-DF2 against r²SCAN+rVV10": {"on_each_member's_sign": {"agree": 3, "disagree": 0}, "on_each_pair's_order": {"agree": 3, "disagree": 0}, "mean_difference": 0.0533, "mean_absolute_difference_as_percent_of_the_mean_size": 27.1, "mean_absolute_difference_in_changes_between_members_as_percent_of_their_mean_size": 20.0}, "ωB97M-V against r²SCAN+rVV10": {"on_each_member's_sign": {"agree": 3, "disagree": 0}, "on_each_pair's_order": {"agree": 3, "disagree": 0}, "mean_difference": -0.0133, "mean_absolute_difference_as_percent_of_the_mean_size": 6.8, "mean_absolute_difference_in_changes_between_members_as_percent_of_their_mean_size": 6.7}, "RPBE against r²SCAN+rVV10": {"on_each_member's_sign": {"agree": 1, "disagree": 1, "too_close_to_tell": 1}, "on_each_pair's_order": {"agree": 3, "disagree": 0}, "mean_difference": 0.17, "mean_absolute_difference_as_percent_of_the_mean_size": 86.4, "mean_absolute_difference_in_changes_between_members_as_percent_of_their_mean_size": 13.3}}}]}